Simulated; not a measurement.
{"formula": "MgIn4SnSe8", "space_group": "R3m", "property": "optical response and colour of a metal", "method": {"name": "r²SCAN+rVV10", "program": "dft", "known_error": "In our tests on 21 metals, its reflectance near 633 nm missed the measured one by 4 percentage points in the median, but by 19 to 28 in copper, TiN and AuAl₂, and in an earlier test by 38 in VN."}, "notes": ["The spectrum is that of independent particles, without local fields or spin–orbit coupling. The free electrons' damping isn't calculated, but taken as 0.1 eV. The transitions between bands are smeared by 0.1 eV, and their lifetimes, which would smooth peaks and dips, are left out.", "A reflectance is a flat surface's at normal incidence, and the colour is that of its mirror reflection in daylight. They and ε are means over polarisations. The film is free-standing and has that mean ε, and the sunlight is AM1.5G. The sphere is far smaller than the wavelength, and a value for a range is a mean over photon energy.", "The lowest plasmon is taken as the first energy at which ε₁ rises through zero with an ε₂ under 2, or under 5 if that zero is sharp. The strongest peak of energy loss can lie far higher. Over 8 eV ε₁ often grazes zero, so the plasmon can be many eV wide, and another zero could have counted. Its energy hasn't been tested against measurement."], "structure": {"cell": {"a": 8.138, "c": 19.693}, "sites": [["Mg", "3a", 0, 0, 0], ["In", "3a", 0, 0, 0.2416], ["In", "9b", 0.17, 0.83, 0.4549], ["Sn", "3a", 0, 0, 0.6271], ["Se", "3a", 0, 0, 0.3793], ["Se", "3a", 0, 0, 0.8666], ["Se", "9b", 0.1627, 0.8373, 0.7134], ["Se", "9b", 0.1756, 0.8244, 0.2001]], "relaxed_in": "r²SCAN+rVV10", "starting_structure": "a calculated one from the Alexandria database"}, "values": {"unscreened_plasma_energy_of_free_electrons_eV": 2.0, "least_unscreened_plasma_energy_over_polarisations_eV": 1.94, "polarisation_of_plasmon_and_onset": "none, as they are those of the mean ε", "lowest_plasmon_eV": 15.63, "interband_onset_eV": 0.34, "reflectance_percent": {"450 nm": 31, "550 nm": 28, "633 nm": 24, "650 nm": 25}, "permittivity_at_633_nm": {"ε1": 8.3, "ε2": 2.0}, "interband_ε2": {"0.5 eV": 2.7, "0.75 eV": 1.3, "1 eV": 1.5, "1.25 eV": 2.5, "1.5 eV": 1.1, "2 eV": 1.8, "3 eV": 4.8, "5 eV": 11}, "colour_CIELAB": {"L*": 59, "a*": -4, "b*": -5, "C*": 6}, "sunlight_absorbed_by_an_opaque_piece_percent": 75, "daylight_through_a_10_nm_film_percent": 67, "width_of_hyperbolic_range_eV": 0.0, "absorption_of_a_small_sphere_in_water_um2_per_um3": {"400 to 700 nm": 4.7, "700 to 1350 nm": 2.4}, "mean_interband_ε2_from_800_to_2500_nm": 1.8}, "ground_state": {"method": "r²SCAN+rVV10", "program": "dft", "energy_above_hull_meV_per_atom": 66, "magnetic_order": "none"}, "notes_on_the_results": {"notes": ["The free electrons' plasma energy is 2.00 eV (1.9 across c and 2.1 along c). The mean ε₁ first rises through zero at 0.68 eV, but with an ε₂ of 2.9 that is too damped to count as a plasmon. With such a loss a zero counts only if its width is under a fifth of its energy, and this one's width is 0.23 eV, which depends on the assumed damping. The lowest zero that is sharp, or has little loss, is the plasmon at 15.63 eV.", "Up to 8 eV, the mean ε₂ of the transitions between bands has 5 peaks, of which the lowest in energy and the most prominent are 2.8 at 0.5 eV, 2.6 at 1.3 eV, 13 at 4.1 eV and 12 at 5.0 eV. It first reaches 1 at 0.34 eV. A clear window, in which it stays under 1 just above the plasmon, is looked for only where the plasmon lies under 5 eV.", "Between 0.5 and 5 eV, a small sphere of it in water absorbs with its most prominent peak at 0.62 eV, where its cross-section for each volume is 14 μm² per μm³ and ε is −3.0 + 3.4i for the polarisation that absorbs most. By 5 eV that cross-section has risen further, to 37. The sphere's plasmon needs ε₁ near −3.5 and a small ε₂."]}, "run_times": {"this_property": ["r²SCAN+rVV10 single point with independent-particle optics (14 atoms, 196 k-points, 98-point k-mesh for the optics, 208 bands, k·p interpolation between the k-points): 48 s on 16 vCPUs (AMD EPYC)."]}}